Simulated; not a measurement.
{"formula": "ZrTi3Sb4", "space_group": "R3", "property": "surface energy and work function", "of": {"face": "(1 1 -2 0)", "terminations": ["half a plane of Sb, with TiSb at 0.75 Å beneath it as cut", "half a plane of Sb, with Sb at 0.46 Å and ZrSb at 1.19 Å beneath it as cut"]}, "method": {"name": "r²SCAN on a slab", "program": "dft", "known_error": "In our r²SCAN tests, work functions were 0.2 eV too low on average and up to 0.7 (37 faces of 16 crystals), and five elements' mean surface energies within 21% of measurement; compounds' are untested."}, "notes": ["The surface stress is rough: in our test on one face of a metal, it went from 0.8 to 1.9 N/m with the mesh and the thickness.", "The cut leaves half of one plane on each side, and a face that ends in a whole plane can have very different values.", "The slab's two sides differ, so its energy and stress are their means, and any pair of numbers is in the order of the terminations.", "The slab is bare and stoichiometric. A learned potential (PET-OMat) chose its cut and starting positions, from which r²SCAN relaxed it, with its middle held. A reconstruction may have been missed, and no other thickness was tried.", "The values leave out spin–orbit coupling."], "caution": "Some of these results are doubtful; see the notes after them.", "structure": {"cell": {"a": 7.731, "c": 9.506}, "sites": [["Zr", "3a", 0, 0, 0], ["Ti", "9b", 0.0214, 0.7604, 0.4774], ["Sb", "3a", 0, 0, 0.6955], ["Sb", "9b", 0.1041, 0.3978, 0.9127]], "relaxed_in": "r²SCAN", "starting_structure": "a calculated one from the Open Quantum Materials Database", "slab": {"atoms": 48, "thickness_A": 11.6, "surface_cell": {"a": 5.47, "b": 15.5, "gamma": 89.8}}}, "values": {"mean_surface_energy_J_per_m2": 1.14, "work_function_eV": [4.37, 4.5], "mean_tensile_surface_stress_averaged_over_directions_N_per_m": 2.2, "outer_atoms_move_out_from_slab_middle_A": [{"Sb": 0.06}, {"Sb": -0.17}]}, "ground_state": {"method": "r²SCAN", "program": "dft", "energy_above_hull_meV_per_atom": 50, "magnetic_order": "none"}, "notes_on_the_results": {"notes": ["Relaxing moves Sb atoms by up to 1.1 Å, so the values are of a face that has rearranged, and may no longer end as it was cut.", "The cut breaks 20.0 Ti–Sb (2.81 to 3.05 Å), 4.7 Ti–Ti (3.36 Å), 4.7 Zr–Sb (2.88 to 3.04 Å) and 4.7 Zr–Ti (3.35 to 3.36 Å) bonds per nm², for the two new faces together.", "Another cut of this face gives 1.07 J/m², as the mean of its two sides."]}, "run_times": {"this_property": ["The learned potential PET-OMat, first guess at the structure, which DFT may not use (8 atoms): 10 s on 4 vCPUs (AMD EPYC).", "The learned potential PET-OMat, screening and relaxations of candidate slabs, 3 runs (at most 112 atoms): from 47 s (1 face) to 2.6 min (12 faces) on 16 vCPUs, summing to 4.7 min.", "r²SCAN relaxation in a fixed cell, 5 runs (cell with vacuum): from 43 s (24 atoms, 49 k-points, 6 steps) to 3.1 min (24 atoms, 35 k-points, 11 steps) on 16 vCPUs, summing to 11 min.", "r²SCAN single point, 10 runs: from 26 s (8 atoms, 1,200 k-points) to 3.5 min (48 atoms, 40 k-points, cell with vacuum) on 16 vCPUs, summing to 17 min.", "Together these used 8.8 vCPU-hours.", "These runs were for 5 cuts of its faces together."]}}